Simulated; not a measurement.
{"property": "XPS core-level shifts at a defect", "host": "wurtzite AlN", "formula": "AlN", "space_group": "P6_3mc", "defect": "Ca on a site of Al", "symbol": "Ca_Al(-1)", "charge": -1, "series": ["Core-level shifts of the host's atoms around a guest on a site of Al in wurtzite AlN"], "method": "Every value is calculated by DFT, and not measured, in the plane-wave PAW program VASP 6.6.1. The cell has 160 sites, on a lattice from r²SCAN in our DFT code, with one mean-value k-point, a cutoff of 410 eV and the PAW files Al_GW, Ca_sv and N. The start is the lowest state of this charge in an earlier search of many sites, shapes and spins, in r²SCAN and HSE06. Its relaxation is in the meta-GGA r²SCAN, as a closed shell. That state's bonds, charges and core levels are used to choose at most three atoms, within 5.5 Å of the defect. On that structure, r²SCAN, the screened hybrid HSE06 and the GGA PBEsol give each one's binding energy as the difference of two total energies (ΔSCF), without and with a whole core hole. Its electron leaves the cell, the valence electrons relax, and the atoms and the other core electrons are held. The hole has no spin, and there is no spin–orbit coupling. Such an energy holds a constant of the PAW file, so only its shift is given, from a reference in the same supercell. Our own code aligns each cell with the perfect one by its far atoms' core levels, and takes out the potential of a charged defect's images, as Kumagai and Oba's point charges (Phys. Rev. B 89, 195205) in the crystal's calculated static permittivity. Bader charges are from critic2, with the smooth valence density summed in the whole density's basins, so they can differ from all-electron ones. The warm-ups start from neutral atoms' density, which in a charged cell draws a harmless warning from VASP's mixer (BRMIX).", "definitions": "A positive shift is to a higher binding energy. It's that between two peaks of one sample, with one Fermi level, in the limit of few defects. A defect that moves the Fermi level also moves all the peaks together, which isn't counted. A charged defect's own potential is counted, with no screening by free carriers or by a nearby defect of the other sign. The initial-state part is from the Kohn–Sham core level in the ground state, and the screening part is the rest, which is negative where the electrons screen the hole better than at the reference. The final state is the one that an SCF with a closed shell reached, and there are no satellites, widths or intensities. Few atoms lie beside a dilute defect, so a shift doesn't show that its peak could be seen. A small v is a vacancy.", "lab_check": "This method missed its lab check, whose mark was a mean miss of 25%. On 36 shifts of a host's atom with one or two known bonds changed, r²SCAN's mean miss was 0.63 eV, or 56% of the measured shifts' mean size (59% in HSE06 and 52% in PBEsol). Of the 34 that were measured at 0.3 eV or more, it gave 33 the right sign and 1 almost no shift, but it gave the smaller shift of Si–H in silicon the wrong sign. All are lines of O, C, Si, Ge or As, so no metal's line was checked, and none was measured at a lone defect in a bulk crystal. They are of the same bond at a surface, at an interface or in a film, where its strain, screening and charge differ. Our shift was too large in 13 of the 14 where our defect was charged (mostly O–H), and too small in 15 of the 22 where it was neutral. On 6 shifts between two forms of a guest, mostly in heavily doped or implanted samples, r²SCAN's mean miss was 2.55 eV (89%), with every sign right. Most of that miss is from two shifts in SiO₂ between forms of opposite charge, which it made about 2.5 times too large.", "known_error": "In our tests in r²SCAN, a cell about twice as large moved 35 shifts at 16 charged defects by a mean 0.02 eV (1.5% of their mean size) and at most 0.08, and 12 shifts at 6 neutral ones by a mean 0.04 eV (6%) and at most 0.15, at a deep defect in silicon. A cutoff of 600 eV with harder PAW files for the light elements moved 20 shifts by a mean 0.01 eV (0.7%). Like atoms' core levels in the perfect cells differ by up to 0.04 eV, and mostly by under 0.01, so a shift of under 0.1 eV means little. Searching 61 defects again, with three times the random moves, found a lower state at 7 of their 183 stable charges (4%).", "notes": ["Ca's own line isn't given, as this defect is the reference for Ca's other forms in this crystal.", "In our tests on a few gas molecules, the frozen core of this PAW file for Al put two Al 2p shifts a mean 0.15 eV (12%) off all-electron ΔSCF's in PySCF."], "lines": [{"line": "N 1s", "atom": "N2", "which": "the N whose bonds the defect changes most, or one of several such, which is on or near a site of its own, 2.2 Å from the nearest part of the defect", "neighbours_in_r²SCAN": "3 Al at 1.82 to 1.83 Å and 1 Ca at 2.19 Å", "Bader_charge_in_r²SCAN_e": -2.31, "against": "the line of N in the perfect crystal", "shift_eV": {"r²SCAN": -1.49, "HSE06": -1.5, "PBEsol": -1.41}, "agreement_between_methods": "The three methods agree on the sign. They span 0.09 eV, or 6% of their mean size.", "parts_in_r²SCAN_eV": {"initial_state": -1.46, "screening": -0.03}, "alignment_and_images_included_in_r²SCAN_eV": -0.37, "reference_sites_in_r²SCAN": [{"neighbours": "4 Al at 1.89 to 1.90 Å", "Bader_charge_e": -2.4}]}, {"line": "Al 2p", "atom": "Al10", "which": "of the Al at and around the defect, the one with the largest initial-state shift, which is on or near a site of its own, 3.2 Å from the nearest part of the defect", "neighbours_in_r²SCAN": "4 N at 1.82 to 1.91 Å", "Bader_charge_in_r²SCAN_e": 2.39, "against": "the line of Al in the perfect crystal", "shift_eV": {"r²SCAN": -0.68, "HSE06": -0.68, "PBEsol": -0.66}, "agreement_between_methods": "The three methods agree on the sign. They span 0.02 eV, or 3% of their mean size.", "parts_in_r²SCAN_eV": {"initial_state": -0.67, "screening": -0.01}, "alignment_and_images_included_in_r²SCAN_eV": -0.36, "reference_sites_in_r²SCAN": [{"neighbours": "4 N at 1.89 to 1.90 Å", "Bader_charge_e": 2.4}]}], "structure_in_r²SCAN": {"shape": "One Ca lies on a 4-fold site of Al, with 4 N at 2.19 to 2.25 Å.", "largest_force_eV_per_Å": 0.03, "nearest_and_most_shifted_atoms": {"columns": "atom, x, y and z (Å from the defect's middle), Bader charge (e), and initial-state shift (eV; Al 2p and N 1s) from its own site in the perfect crystal, or for one of the defect's own atoms from its reference", "rows": ["Ca1 0.000 0.000 0.000 +1.39 –", "N2 -1.809 1.058 -0.650 -2.31 -1.46", "N3 1.811 1.057 -0.650 -2.31 -1.46", "N4 0.001 -2.099 -0.654 -2.31 -1.45", "N5 -0.001 0.006 2.246 -2.32 -1.15", "N6 0.000 0.006 -2.981 -2.40 -0.17", "Al7 0.001 -1.848 -2.470 +2.40 -0.61", "Al8 1.603 0.934 -2.468 +2.40 -0.62", "Al9 -1.603 0.935 -2.467 +2.40 -0.62", "Al10 3.152 0.030 0.031 +2.39 -0.67", "Al11 -3.152 0.033 0.031 +2.40 -0.67", "Al12 0.000 -1.803 2.587 +2.39 -0.55", "Al13 1.565 0.912 2.585 +2.39 -0.56", "Al14 -1.559 -2.746 0.028 +2.40 -0.64", "Al15 -1.565 0.913 2.586 +2.39 -0.56", "Al16 1.559 -2.747 0.028 +2.40 -0.65", "Al17 1.600 2.733 0.031 +2.40 -0.66", "Al18 -1.600 2.735 0.031 +2.40 -0.66"]}, "primitive_cell_Å": ["3.1071 0.0000 0.0000", "-1.5536 2.6908 0.0000", "0.0000 0.0000 4.9789"], "supercell_matrix": [[-4, 0, 0], [1, -2, 2], [2, 5, 0]], "nearest_image_Å": 12.4}, "run_times": ["r²SCAN relaxation in VASP, with core levels and a triplet's single point (160 atoms): 696 s on 16 vCPUs (AMD EPYC).", "r²SCAN relaxation of the perfect cell in VASP, with core levels (160 atoms): 205 s on 16 vCPUs (AMD EPYC).", "r²SCAN single point in VASP, and its Bader charges in critic2, 2 runs (160 atoms): 173 to 245 s each on 16 vCPUs (AMD EPYC).", "r²SCAN single points without a core hole and with each, in VASP, from a semilocal warm-up, 3 runs (160 atoms): 252 to 584 s each on 16 vCPUs (AMD EPYC).", "HSE06 single point without a core hole, in VASP, from a semilocal warm-up, 2 runs (160 atoms): 560 to 627 s each on 16 vCPUs (AMD EPYC, Intel Xeon).", "HSE06 single point with a core hole, in VASP, from a semilocal warm-up, 4 runs (160 atoms): 383 to 639 s each on 16 vCPUs (AMD EPYC).", "PBEsol single points without a core hole and with each, in VASP, from a semilocal warm-up, 3 runs (160 atoms): 89 to 286 s each on 16 vCPUs (AMD EPYC, Intel Xeon).", "PBEsol single point without a core hole, in VASP, from a semilocal warm-up (160 atoms): 59 s on 16 vCPUs (Intel Xeon)."]}